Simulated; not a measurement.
{"formula": "CsPbPSe4", "space_group": "P2_1/m", "property": "electric field gradients and quadrupole couplings", "method": {"name": "r²SCAN+rVV10", "program": "dft", "known_error": "In our tests on 74 crystals, 83 quadrupole couplings of various elements lay typically 10% from the measured ones, and within 25% four times in five, though small ones can be far off."}, "notes": ["The gradients are for atoms at rest. Vzz is the tensor's principal value of largest size. A coupling is the size of eQVzz/h, for the isotope's tabulated quadrupole moment Q (Stone, IAEA, INDC(NDS)-0833, 2021). A site's number counts its element's sites in the structure's order.", "Spin–orbit coupling is left out, which can move the gradients at and beside Pb. In our tests it moved some heavy elements' by next to nothing, and Bi's in Bi₂Se₃ by over half.", "We haven't compared a gradient at Pb with measurement, so the known error doesn't cover it.", "The remaining notes are on the crystal's structure and ground state.", "With spin–orbit coupling a gap in r²SCAN+rVV10 is usually too narrow, so it needn't be nearer the real one than the gap without."], "caution": "Some of these results are doubtful; see the notes after them.", "structure": {"cell": {"a": 6.726, "b": 7.081, "c": 9.742, "beta": 110.1}, "sites": [["Cs", "2e", 0.2122, 0.25, 0.4244], ["Pb", "2e", 0.2662, 0.25, 0.9605], ["P", "2e", 0.6871, 0.25, 0.8156], ["Se", "2e", 0.8806, 0.25, 0.0507], ["Se", "2e", 0.8837, 0.25, 0.6762], ["Se", "4f", 0.4783, -0.0003, 0.772]], "relaxed_in": "r²SCAN+rVV10", "starting_structure": "a calculated one from the Alexandria database"}, "values": {"sites": {"Cs": {"Vzz_1e21_V_per_m2": 6.0, "asymmetry": 0.84, "Vzz_axis": "at 67° to its shortest bond (to Se)", "isotope": "133Cs", "quadrupole_coupling_size_MHz": 0.498, "highest_NQR_line_MHz": 0.099}, "Pb": {"Vzz_1e21_V_per_m2": 15.8, "asymmetry": 0.34}, "P": {"Vzz_1e21_V_per_m2": 0.35, "asymmetry": 0.41}, "Se1": {"Vzz_1e21_V_per_m2": 41.6, "asymmetry": 0.29}, "Se2": {"Vzz_1e21_V_per_m2": 44.4, "asymmetry": 0.3}, "Se3": {"Vzz_1e21_V_per_m2": 42.5, "asymmetry": 0.03}}}, "ground_state": {"method": "r²SCAN+rVV10", "program": "dft", "energy_above_hull_meV_per_atom": 0, "magnetic_order": "none"}, "notes_on_the_results": {"notes": ["Where the asymmetry is near 1, Vzz's sign and axis say little.", "The remaining notes are on the crystal's structure and ground state.", "Spin–orbit coupling narrows the gap in r²SCAN+rVV10 little, if at all. In our tests on such compounds of Pb, Bi or Po, that gap was typically 20 to 30% narrower than HSE06's, which may itself be too wide."]}, "run_times": {"this_property": ["r²SCAN+rVV10 single point with electric field gradients (14 atoms, 90 k-points): 12 s on 16 vCPUs (Intel Xeon)."]}}